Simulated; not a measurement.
{"formula": "Hg2Mn2SF6", "space_group": "Fd-3m", "property": "orbital make-up of the electronic states", "method": {"name": "r²SCAN+U (U = 1.7 eV on Mn), with Löwdin's projections of the states", "program": "our DFT code", "known_error": "In our tests on eleven compounds of Cr to Ni, VASP's U, which acts on other orbitals than our DFT code's, gave the d states 1 to 9 points more of the valence edge, in one made the lowest empty state another band's, and moved the d states' centre up by up to 0.4 eV and the anion's p down by up to 0.6 in the five where those were compared, while another choice of orbitals often changes a share by 10 to 60% of itself."}, "notes": ["Our DFT code projects the states on free atoms' orbitals, made orthogonal by Löwdin's method, and our own script averages over energy, so counts and shares are approximate.", "A shell's centre is the mean energy of the middle 80% of its filled states, over all its element's atoms, and its marks are the means around their 10% and 90% points. Its count includes its share of the bonds, so a formally empty shell has one too.", "What a shell has below the lowest energy that is counted, as in the 2s bands of N, O and F, is left out, so its count can be short.", "Energies are from the valence-band top, and states are counted down to −12 eV, or −17 for Hg 5d. A shell may have gaps between its marks, so its centre is a mean and needn't be a level. Weight in a distant band can pull a mark far out, and the centre too.", "The U lowers the filled states of the shell that it acts on and raises the empty ones, so these figures depend on its size.", "The shares of the highest filled and the lowest empty state are means over any states that are degenerate with them. Those within 0.3 eV can differ, since a flatter band nearby can outweigh that state.", "These states are calculated without spin–orbit coupling, which would split Hg 5d.", "The remaining notes are on the crystal's structure and ground state.", "In our tests on five chlorides and bromides, the gap in r²SCAN with a U was up to 1.5 eV too narrow. We have tested no fluoride, whose gap may be several eV too narrow.", "r²SCAN+U can choose the wrong magnetic order, or give one to a crystal that really has none."], "caution": "Some of these results are doubtful; see the notes after them.", "structure": {"origin_choice": 2, "cell": {"a": 11.013}, "sites": [["Hg", "16c", 0, 0, 0], ["Mn", "16d", 0.5, 0.5, 0.5], ["S", "8a", 0.125, 0.125, 0.125], ["F", "48f", 0.4233, 0.125, 0.125]], "relaxed_in": "r²SCAN+U (U = 1.7 eV on Mn)", "starting_structure": "a measured one from the Crystallography Open Database"}, "values": {"filled_shells": {"Hg 5d": {"electrons_per_atom": 9.9, "centre_eV": -7.31, "lower_mark_eV": -8.6, "upper_mark_eV": -5.5}, "Mn 3d": {"electrons_per_atom": 5.1, "centre_eV": -1.98, "lower_mark_eV": -5.3, "upper_mark_eV": -0.4}, "S 3p": {"electrons_per_atom": 4.8, "centre_eV": -5.31, "lower_mark_eV": -9.2, "upper_mark_eV": -3.0}, "F 2p": {"electrons_per_atom": 5.8, "centre_eV": -4.57, "lower_mark_eV": -6.0, "upper_mark_eV": -3.0}}, "shares_within_0.3_eV_of_the_valence_band_top_percent": {"Mn 3d": 67, "F 2p": 30, "the rest": 2}, "shares_within_0.3_eV_of_the_conduction_band_bottom_percent": {"F 2p": 6, "S 3p": 3, "Hg 5d": 3, "Mn 3d": 1, "the rest": 88}, "shares_of_the_highest_filled_state_percent": {"Mn 3d": 66, "F 2p": 32, "the rest": 1}, "shares_of_the_lowest_empty_state_percent": {"F 2p": 4, "Hg 5d": 3, "Mn 3d": 1, "the rest": 91}}, "ground_state": {"method": "r²SCAN+U", "program": "our DFT code", "energy_above_hull_meV_per_atom": 0, "magnetic_order": "antiferromagnetic"}, "notes_on_the_results": {"notes": ["The rest of the states lies in shells that aren't named, such as most elements' outer s, or in no orbital, as between the atoms. At the conduction-band bottom it is so large that the named shells are a poor description. Most metals' empty p shells aren't projected on, so their neighbours' counts and shares take in part of that weight.", "The remaining notes are on the crystal's structure and ground state.", "The electrons with a U may settle in several states, and this is the lowest that a search found in this cell."]}, "run_times": {"this_property": ["Our DFT code, r²SCAN+U single point with density of states (22 atoms, 5×5×5 k-mesh, 9×9×9 k-mesh for the density of states, spin-polarised): 86 s on 16 vCPUs (AMD EPYC)."]}}